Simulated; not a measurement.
{"material": "Pd₃Sn on InP(001)", "family": "metallic compounds on III–V and II–VI semiconductors", "design": {"semiconductor": "InP", "face": "(001)", "contact": "Pd3Sn"}, "name": "Pd₃Sn on InP(001)", "semiconductor": "InP", "semiconductor_face": "(001)", "contact": "Pd3Sn", "contact_structure": "relaxed from COD 9004160", "contact_space_group": "Pm-3m", "spin": "none, so any magnetic order is left out", "terminating_element": null, "segregated_element": null, "method": "Periodic cells of alternating semiconductor and contact, each with two interfaces and its own orientation of the contact, which takes the strain. The learned potential PET-MAD chose each cell's endings and arrangement. Our DFT code then relaxed all but the semiconductor's middle in r²SCAN (PAW, 480 eV). A barrier joins r²SCAN's Fermi level to the bulk's HSE06 band edges through the electrostatic potential in that middle, with spin–orbit coupling in the valence edge. It and the interface energy are means of the cell's two interfaces. The interface energy is against the bulk semiconductor and the strained contact, whose strain energy is the learned potential's, at the chemical potentials given, which are in the middle of any range that is left free, and against the pure element for any added atoms. That with no reservoir has each cell at the potentials that favour it least, of those that the two crystals allow. A relaxation has settled once its forces are under 0.12 eV/Å and the next step promises under 0.03 eV, or once they are under 0.35 eV/Å and two steps have gained under 0.03 eV.", "check_against_measurements": {"summary": "This method failed its comparison with measurements on such contacts. Against 47 published barriers of cleanly laid contacts on III–V crystals, nearly all pure metals and two on an antimony-covered face, it was 0.30 eV off (root mean square), and 0.19 eV too low on average. The difference between two contacts on one crystal was 0.22 eV off, which is worse than the 0.17 eV of predicting none, though the difference between two semiconductors under one metal did beat that. These compounds, the ordered alloys and interface energies are unchecked. So these values are this method's, and aren't known to be a real contact's.", "properties": {}}, "notes": ["every interface is clean and at 0 K; the search lets the outer 3 to 4 Å of each crystal mix, which for a reactive metal can take up most or all of the contact, as that may be only 11 Å thick", "the search is short and can miss the lowest arrangement, and the barriers have no image lowering or band bending", "the k-mesh is shifted to leave out the zone's centre, so states at a band's very edge aren't sampled; a negative barrier means that the Fermi level lies in the band, and its size is rough", "VASP supplied the band edges' small steps from the k-mesh to the true extrema, and the spin–orbit shift"], "caution": "Some of these results are doubtful; see the notes after them.", "electron_barrier_eV": 0.18, "hole_barrier_eV": 1.16, "hse06_band_gap_eV": 1.34, "interface_energy_J_per_m2": 0.2, "interface_energy_with_no_reservoir_J_per_m2": 0.69, "values_are": "means over the cells", "cells_without_a_result": 0, "barrier_standard_error_eV": 0.16, "barrier_standard_error_is": "from these cells' scatter", "chemical_potentials_against_the_elements_eV": {"In": -0.38, "P": -0.38, "Pd": -0.36, "Sn": -1.08}, "cells": [{"contact_face": "(100)", "contact_strains_percent": [4.3, 4.3], "area_angstrom2": 69.7, "formula": "In32P36Pd44Sn12", "electron_barrier_eV": 0.01, "hole_barrier_eV": 1.32, "interface_energy_J_per_m2": 0.05, "k_mesh": [4, 4, 1], "largest_force_eV_per_angstrom": 0.044, "relaxation_settled": true, "thickest_mixed_layer_angstrom": 0.0, "contact_atoms": 56, "contact_atoms_over_3.6_angstrom_from_the_semiconductors": 32, "structure_from_the_learned_potential": {"lattice_angstrom": [[8.349, 0.0, 0.0], [0.0, 8.349, 0.0], [-0.004, -4.174, 37.629]], "species": ["Sn", "Pd", "Sn", "Pd", "Pd", "Pd", "Sn", "Sn", "Pd", "Pd", "Pd", "Pd", "Pd", "Pd", "Pd", "Pd", "P", "P", "P", "P", "In", "In", "In", "In", "P", "P", "P", "P", "In", "In", "In", "In", "P", "P", "P", "P", "In", "In", "In", "In", "P", "P", "P", "P", "In", "In", "In", "In", "P", "P", "P", "P", "In", "In", "In", "In", "P", "P", "P", "P", "In", "In", "In", "In", "P", "P", "P", "P", "In", "In", "In", "In", "P", "P", "P", "P", "In", "In", "In", "In", "P", "P", "P", "P", "Pd", "Pd", "Pd", "Pd", "Pd", "Pd", "Pd", "Pd", "Pd", "Pd", "Pd", "Sn", "Sn", "Pd", "Sn", "Sn", "Pd", "Pd", "Pd", "Pd", "Pd", "Pd", "Pd", "Pd", "Pd", "Sn", "Pd", "Sn", "Pd", "Sn", "Pd", "Sn", "Pd", "Pd", "Pd", "Pd", "Pd", "Pd", "Pd", "Pd"], "cartesian_positions_angstrom": [[2.089, 4.169, -15.029], [8.352, 2.083, -14.998], [6.266, 4.168, -15.029], [4.181, 2.081, -14.998], [4.179, 6.258, -14.998], [8.354, 6.256, -14.998], [2.091, 8.343, -15.029], [6.264, 8.344, -15.029], [2.092, 2.081, -13.13], [6.266, 6.254, -13.129], [2.092, 6.254, -13.128], [6.267, 2.08, -13.127], [8.353, 8.342, -13.102], [4.179, 4.168, -13.102], [4.178, 8.342, -13.1], [8.353, 4.168, -13.1], [4.178, 6.256, -11.979], [0.004, 2.081, -11.979], [4.178, 2.082, -11.979], [8.352, 6.257, -11.979], [6.266, 2.085, -10.323], [2.091, 6.26, -10.323], [2.091, 2.085, -10.323], [6.266, 6.26, -10.323], [6.262, 8.347, -8.87], [2.088, 4.173, -8.87], [6.262, 4.173, -8.87], [2.087, 8.347, -8.87], [4.174, 4.174, -7.383], [4.174, 8.348, -7.383], [-0.001, 4.174, -7.383], [-0.001, 8.348, -7.383], [4.176, 6.26, -5.918], [4.176, 2.085, -5.918], [0.001, 6.26, -5.918], [0.001, 2.085, -5.918], [6.262, 2.087, -4.428], [6.262, 6.262, -4.428], [2.087, 2.087, -4.428], [2.087, 6.262, -4.428], [6.262, 4.174, -2.952], [6.262, 0.0, -2.952], [2.087, 4.174, -2.952], [2.087, 0.0, -2.952], [0.0, 8.349, -1.476], [0.0, 4.174, -1.476], [4.174, 8.349, -1.476], [4.174, 4.174, -1.476], [0.0, 2.087, 0.0], [0.0, 6.262, 0.0], [4.174, 2.087, 0.0], [4.174, 6.262, 0.0], [2.087, 6.262, 1.476], [2.087, 2.087, 1.476], [6.262, 6.262, 1.476], [6.262, 2.087, 1.476], [2.087, 0.0, 2.952], [2.087, 4.174, 2.952], [6.262, 0.0, 2.952], [6.262, 4.174, 2.952], [4.174, 4.174, 4.428], [4.174, 8.349, 4.428], [0.0, 4.174, 4.428], [0.0, 0.0, 4.428], [4.175, 6.261, 5.917], [4.175, 2.086, 5.917], [0.0, 6.261, 5.917], [0.0, 2.086, 5.917], [6.261, 2.088, 7.382], [6.261, 6.263, 7.382], [2.087, 2.088, 7.382], [2.087, 6.263, 7.382], [6.262, 8.349, 8.868], [6.262, 4.174, 8.868], [2.087, 8.349, 8.868], [2.087, 4.175, 8.868], [4.174, 8.344, 10.323], [8.348, 4.17, 10.323], [4.174, 4.169, 10.323], [8.348, 8.344, 10.323], [4.169, 2.083, 11.976], [8.343, 2.086, 11.976], [4.168, 6.26, 11.976], [8.343, 6.258, 11.976], [6.255, 6.256, 13.098], [2.081, 2.081, 13.099], [6.255, 2.082, 13.099], [2.081, 6.256, 13.1], [8.346, 8.346, 13.125], [4.172, 4.172, 13.125], [8.346, 4.172, 13.131], [4.172, 8.346, 13.131], [8.347, 2.082, 14.999], [4.171, 2.087, 14.999], [8.346, 6.261, 14.999], [6.257, 4.17, 15.032], [2.083, 8.345, 15.032], [4.172, 6.257, 14.999], [2.086, 4.17, 15.032], [6.26, 8.344, 15.032], [6.262, 2.083, 16.915], [8.348, 8.345, 16.91], [6.262, 6.257, 16.916], [8.348, 4.17, 16.906], [2.087, 2.083, 16.916], [4.173, 8.345, 16.906], [2.087, 6.257, 16.915], [4.173, 4.17, 16.911], [8.348, 2.084, 18.815], [6.26, 8.344, 18.816], [8.349, 6.256, 18.815], [6.262, 4.169, 18.816], [4.174, 2.082, 18.815], [2.088, 8.343, 18.816], [4.173, 6.259, 18.815], [2.086, 4.17, 18.816], [6.263, 2.082, 20.723], [8.349, 8.345, 20.714], [6.263, 6.257, 20.722], [8.349, 4.17, 20.718], [2.089, 2.082, 20.722], [4.175, 8.345, 20.718], [2.089, 6.257, 20.724], [4.175, 4.17, 20.714]]}, "structure_relaxed_in_r2scan": {"lattice_angstrom": [[8.349, 0.0, 0.0], [0.0, 8.349, 0.0], [-0.005, -4.175, 37.607]], "species": ["Sn", "Pd", "Sn", "Pd", "Pd", "Pd", "Sn", "Sn", "Pd", "Pd", "Pd", "Pd", "Pd", "Pd", "Pd", "Pd", "P", "P", "P", "P", "In", "In", "In", "In", "P", "P", "P", "P", "In", "In", "In", "In", "P", "P", "P", "P", "In", "In", "In", "In", "P", "P", "P", "P", "In", "In", "In", "In", "P", "P", "P", "P", "In", "In", "In", "In", "P", "P", "P", "P", "In", "In", "In", "In", "P", "P", "P", "P", "In", "In", "In", "In", "P", "P", "P", "P", "In", "In", "In", "In", "P", "P", "P", "P", "Pd", "Pd", "Pd", "Pd", "Pd", "Pd", "Pd", "Pd", "Pd", "Pd", "Pd", "Sn", "Sn", "Pd", "Sn", "Sn", "Pd", "Pd", "Pd", "Pd", "Pd", "Pd", "Pd", "Pd", "Pd", "Sn", "Pd", "Sn", "Pd", "Sn", "Pd", "Sn", "Pd", "Pd", "Pd", "Pd", "Pd", "Pd", "Pd", "Pd"], "cartesian_positions_angstrom": [[2.089, 4.17, -15.028], [8.35, 2.084, -15.013], [6.265, 4.169, -15.028], [4.178, 2.081, -15.013], [4.176, 6.259, -15.013], [8.352, 6.256, -15.013], [2.09, 8.344, -15.028], [6.263, 8.345, -15.028], [2.09, 2.082, -13.12], [6.264, 6.257, -13.119], [2.09, 6.257, -13.118], [6.264, 2.082, -13.118], [8.352, 8.344, -13.085], [4.177, 4.17, -13.084], [4.177, 8.344, -13.082], [8.351, 4.17, -13.082], [4.177, 6.257, -11.949], [0.003, 2.082, -11.949], [4.176, 2.084, -11.949], [8.351, 6.258, -11.949], [6.264, 2.085, -10.341], [2.09, 6.259, -10.341], [2.09, 2.085, -10.341], [6.264, 6.259, -10.341], [6.262, 8.346, -8.874], [2.088, 4.172, -8.874], [6.262, 4.172, -8.874], [2.088, 8.347, -8.874], [4.175, 4.173, -7.394], [4.175, 8.348, -7.394], [0.0, 4.173, -7.394], [0.0, 8.348, -7.394], [4.174, 6.261, -5.907], [4.174, 2.086, -5.907], [0.0, 6.261, -5.907], [0.0, 2.086, -5.907], [6.262, 2.087, -4.428], [6.262, 6.262, -4.428], [2.087, 2.087, -4.428], [2.087, 6.262, -4.428], [6.262, 4.174, -2.952], [6.262, 0.0, -2.952], [2.087, 4.174, -2.952], [2.087, 0.0, -2.952], [0.0, 8.349, -1.476], [0.0, 4.174, -1.476], [4.174, 8.349, -1.476], [4.174, 4.174, -1.476], [0.0, 2.087, 0.0], [0.0, 6.262, 0.0], [4.174, 2.087, 0.0], [4.174, 6.262, 0.0], [2.087, 6.262, 1.476], [2.087, 2.087, 1.476], [6.262, 6.262, 1.476], [6.262, 2.087, 1.476], [2.087, 0.0, 2.952], [2.087, 4.174, 2.952], [6.262, 0.0, 2.952], [6.262, 4.174, 2.952], [4.174, 4.174, 4.428], [4.174, 8.349, 4.428], [0.0, 4.174, 4.428], [0.0, 0.0, 4.428], [4.173, 6.262, 5.907], [4.173, 2.087, 5.907], [-0.001, 6.262, 5.907], [-0.001, 2.087, 5.907], [6.26, 2.086, 7.395], [6.26, 6.261, 7.395], [2.086, 2.086, 7.395], [2.086, 6.261, 7.395], [6.259, 8.348, 8.876], [6.259, 4.173, 8.877], [2.085, 8.348, 8.877], [2.084, 4.173, 8.877], [4.172, 8.345, 10.345], [8.346, 4.17, 10.345], [4.172, 4.17, 10.344], [8.346, 8.345, 10.344], [4.171, 2.082, 11.953], [8.345, 2.084, 11.953], [4.171, 6.258, 11.953], [8.346, 6.257, 11.953], [6.258, 6.257, 13.088], [2.084, 2.083, 13.088], [6.258, 2.083, 13.089], [2.084, 6.257, 13.089], [8.345, 8.345, 13.121], [4.171, 4.17, 13.121], [8.345, 4.17, 13.126], [4.171, 8.345, 13.126], [8.346, 2.081, 15.02], [4.17, 2.085, 15.02], [8.345, 6.26, 15.02], [6.257, 4.17, 15.034], [2.082, 8.345, 15.034], [4.172, 6.255, 15.02], [2.085, 4.169, 15.034], [6.259, 8.344, 15.034], [6.259, 2.082, 16.918], [8.346, 8.344, 16.918], [6.259, 6.257, 16.92], [8.346, 4.17, 16.912], [2.084, 2.082, 16.92], [4.171, 8.344, 16.912], [2.084, 6.257, 16.918], [4.171, 4.17, 16.918], [8.346, 2.085, 18.808], [6.257, 8.344, 18.808], [8.348, 6.255, 18.808], [6.261, 4.169, 18.808], [4.173, 2.08, 18.808], [2.086, 8.343, 18.808], [4.171, 6.259, 18.808], [2.083, 4.17, 18.808], [6.26, 2.082, 20.701], [8.347, 8.344, 20.693], [6.26, 6.256, 20.698], [8.347, 4.17, 20.698], [2.085, 2.082, 20.699], [4.172, 8.344, 20.698], [2.085, 6.256, 20.701], [4.172, 4.17, 20.693]]}}, {"contact_face": "(100)", "contact_strains_percent": [4.3, 4.3], "area_angstrom2": 87.1, "formula": "In40P42Pd57Sn15", "electron_barrier_eV": 0.34, "hole_barrier_eV": 0.99, "interface_energy_J_per_m2": 0.35, "depth_of_the_deepest_atom_whose_bonding_differs_from_the_bulks_angstrom": 4.4, "k_mesh": [4, 4, 1], "largest_force_eV_per_angstrom": 0.085, "relaxation_settled": true, "thickest_mixed_layer_angstrom": 2.1, "contact_atoms": 72, "contact_atoms_over_3.6_angstrom_from_the_semiconductors": 43, "structure_from_the_learned_potential": {"lattice_angstrom": [[4.174, 8.349, 0.0], [-8.349, 4.174, 0.0], [-1.374, 5.64, 37.216]], "species": ["Sn", "Pd", "Pd", "Pd", "Sn", "Pd", "Sn", "Pd", "Sn", "Sn", "Pd", "Pd", "Pd", "Pd", "Pd", "Pd", "Pd", "Pd", "Pd", "P", "P", "Pd", "P", "In", "In", "In", "Pd", "In", "In", "P", "P", "P", "P", "P", "In", "In", "In", "In", "In", "P", "P", "P", "P", "P", "In", "In", "In", "In", "In", "P", "P", "P", "P", "P", "In", "In", "In", "In", "In", "P", "P", "P", "P", "P", "In", "In", "In", "In", "In", "P", "P", "P", "P", "P", "In", "In", "In", "In", "In", "P", "P", "P", "P", "P", "In", "In", "In", "In", "In", "P", "P", "P", "P", "P", "In", "In", "In", "In", "In", "Pd", "P", "Pd", "P", "Pd", "Pd", "P", "Pd", "P", "Pd", "Pd", "Pd", "Pd", "Pd", "Pd", "Pd", "Pd", "Pd", "Pd", "Sn", "Sn", "Pd", "Sn", "Sn", "Sn", "Pd", "Pd", "Pd", "Pd", "Pd", "Pd", "Pd", "Pd", "Pd", "Pd", "Pd", "Pd", "Pd", "Pd", "Pd", "Sn", "Sn", "Sn", "Sn", "Sn", "Pd", "Pd", "Pd", "Pd", "Pd", "Pd", "Pd", "Pd", "Pd", "Pd"], "cartesian_positions_angstrom": [[-3.743, 4.401, -14.724], [0.066, 9.616, -14.678], [-3.266, 7.31, -14.693], [2.729, 6.4, -14.678], [-0.121, 6.889, -14.67], [-0.373, 3.599, -14.602], [-1.154, 0.891, -14.659], [-6.667, 5.04, -14.577], [-2.877, 10.011, -14.642], [-5.957, 7.742, -14.533], [-1.858, 5.603, -13.078], [-2.63, 2.798, -12.907], [-5.408, 2.973, -12.891], [1.494, 8.115, -12.684], [1.116, 5.297, -12.711], [-1.543, 8.341, -12.671], [-4.384, 8.758, -12.485], [-4.635, 5.942, -12.539], [-4.038, 11.442, -12.469], [-6.639, 4.836, -12.29], [-0.617, 3.893, -12.287], [-0.328, 1.63, -12.075], [0.078, 9.721, -11.73], [2.49, 6.343, -10.644], [-2.707, 6.522, -10.688], [-2.496, 10.408, -10.47], [0.226, 3.858, -10.2], [-5.947, 6.3, -10.146], [-2.144, 2.09, -10.046], [-2.124, 4.407, -8.991], [2.181, 4.37, -8.861], [-2.148, 8.348, -8.936], [-6.236, 4.106, -8.846], [2.138, 8.228, -8.834], [-0.02, 8.312, -7.459], [-4.153, 4.13, -7.388], [-4.111, 8.342, -7.305], [0.041, 0.017, -7.362], [-0.038, 4.227, -7.39], [-4.167, 2.039, -5.929], [-4.176, 6.223, -5.9], [-4.169, 10.45, -5.882], [0.0, 2.126, -5.926], [-0.008, 6.284, -5.91], [2.087, 6.262, -4.428], [-2.087, 2.087, -4.428], [-2.087, 6.262, -4.428], [-2.087, 10.436, -4.428], [-6.262, 6.262, -4.428], [2.087, 8.349, -2.952], [-2.087, 4.174, -2.952], [-2.087, 8.349, -2.952], [-6.262, 4.174, -2.952], [2.087, 4.174, -2.952], [-4.174, 8.349, -1.476], [0.0, 0.0, -1.476], [0.0, 4.174, -1.476], [0.0, 8.349, -1.476], [-4.174, 4.174, -1.476], [-4.174, 10.436, 0.0], [0.0, 2.087, 0.0], [0.0, 6.262, 0.0], [-4.174, 2.087, 0.0], [-4.174, 6.262, 0.0], [-2.087, 6.262, 1.476], [-2.087, 10.436, 1.476], [-6.262, 6.262, 1.476], [2.087, 6.262, 1.476], [-2.087, 2.087, 1.476], [-2.087, 8.349, 2.952], [-6.262, 4.174, 2.952], [2.087, 4.174, 2.952], [2.087, 8.349, 2.952], [-2.087, 4.174, 2.952], [0.0, 4.174, 4.428], [0.0, 8.349, 4.428], [-4.174, 4.174, 4.428], [-4.174, 8.349, 4.428], [0.0, 0.0, 4.428], [-0.07, 6.262, 5.892], [-4.187, 2.084, 5.893], [-4.123, 6.27, 5.919], [-4.155, 10.432, 5.934], [0.022, 2.083, 5.91], [-6.216, 6.249, 7.359], [2.025, 6.224, 7.301], [-2.093, 2.143, 7.336], [-2.081, 6.327, 7.488], [-2.055, 10.391, 7.427], [2.007, 4.164, 8.795], [1.99, 8.35, 8.731], [-6.074, 4.178, 8.869], [-2.142, 4.179, 8.902], [-2.026, 8.382, 9.041], [-4.162, 12.278, 9.916], [-4.288, 8.519, 10.322], [-0.037, 3.972, 10.364], [0.155, 8.684, 10.566], [-4.08, 3.956, 10.623], [-1.766, 1.997, 11.386], [0.278, 6.214, 11.879], [-4.286, 10.595, 12.016], [-5.289, 6.867, 12.196], [0.773, 2.43, 12.456], [-6.438, 4.017, 12.518], [-0.43, 0.466, 12.471], [-4.191, 2.209, 12.665], [-2.21, 9.902, 12.666], [1.924, 4.866, 12.854], [-1.17, 4.689, 12.938], [-3.98, 5.186, 13.028], [1.787, 7.731, 13.013], [-1.005, 7.806, 13.036], [-3.729, 8.198, 13.413], [-5.715, 6.813, 14.737], [-0.314, 0.443, 14.807], [-2.858, 3.526, 14.964], [-1.869, 9.688, 14.935], [-2.398, 6.396, 14.944], [-0.039, 3.286, 14.985], [0.38, 6.156, 14.91], [-5.059, 10.084, 14.942], [0.874, 9.184, 15.038], [-5.72, 4.09, 15.073], [-3.347, 11.183, 16.762], [-1.584, 1.982, 16.974], [-4.161, 5.408, 16.833], [1.746, 4.49, 16.74], [-0.82, 7.842, 16.884], [-4.542, 2.441, 16.993], [-7.075, 5.747, 16.948], [-1.22, 4.92, 16.901], [-3.721, 8.243, 16.61], [2.093, 7.474, 16.811], [-2.211, 9.551, 18.736], [-0.348, 0.182, 18.782], [-2.897, 3.761, 18.768], [-5.351, 7.142, 18.749], [0.546, 6.105, 18.713], [-5.842, 4.061, 18.787], [0.083, 3.309, 18.766], [-2.534, 6.652, 18.726], [-4.976, 9.91, 18.762], [0.859, 9.079, 18.75], [-3.219, 11.172, 20.852], [-1.645, 2.016, 20.523], [-4.147, 5.372, 20.608], [1.635, 4.514, 20.78], [-0.824, 7.821, 20.453], [-4.543, 2.386, 20.648], [-7.078, 5.758, 20.577], [-1.185, 4.969, 20.669], [-3.746, 8.306, 20.784], [2.08, 7.452, 20.639]]}, "structure_relaxed_in_r2scan": {"lattice_angstrom": [[4.174, 8.349, 0.0], [-8.349, 4.174, 0.0], [-1.366, 5.631, 37.226]], "species": ["Sn", "Pd", "Pd", "Pd", "Sn", "Pd", "Sn", "Pd", "Sn", "Sn", "Pd", "Pd", "Pd", "Pd", "Pd", "Pd", "Pd", "Pd", "Pd", "P", "P", "Pd", "P", "In", "In", "In", "Pd", "In", "In", "P", "P", "P", "P", "P", "In", "In", "In", "In", "In", "P", "P", "P", "P", "P", "In", "In", "In", "In", "In", "P", "P", "P", "P", "P", "In", "In", "In", "In", "In", "P", "P", "P", "P", "P", "In", "In", "In", "In", "In", "P", "P", "P", "P", "P", "In", "In", "In", "In", "In", "P", "P", "P", "P", "P", "In", "In", "In", "In", "In", "P", "P", "P", "P", "P", "In", "In", "In", "In", "In", "Pd", "P", "Pd", "P", "Pd", "Pd", "P", "Pd", "P", "Pd", "Pd", "Pd", "Pd", "Pd", "Pd", "Pd", "Pd", "Pd", "Pd", "Sn", "Sn", "Pd", "Sn", "Sn", "Sn", "Pd", "Pd", "Pd", "Pd", "Pd", "Pd", "Pd", "Pd", "Pd", "Pd", "Pd", "Pd", "Pd", "Pd", "Pd", "Sn", "Sn", "Sn", "Sn", "Sn", "Pd", "Pd", "Pd", "Pd", "Pd", "Pd", "Pd", "Pd", "Pd", "Pd"], "cartesian_positions_angstrom": [[-3.739, 4.38, -14.749], [0.127, 9.633, -14.69], [-3.272, 7.299, -14.706], [2.73, 6.435, -14.671], [-0.125, 6.921, -14.705], [-0.368, 3.552, -14.585], [-1.176, 0.894, -14.716], [-6.664, 5.029, -14.578], [-2.887, 10.011, -14.68], [-5.96, 7.73, -14.561], [-1.852, 5.606, -13.12], [-2.652, 2.838, -12.849], [-5.434, 2.952, -12.903], [1.502, 8.135, -12.664], [1.096, 5.323, -12.755], [-1.54, 8.363, -12.707], [-4.4, 8.732, -12.534], [-4.61, 5.864, -12.493], [-4.033, 11.414, -12.417], [-6.659, 4.838, -12.304], [-0.616, 3.906, -12.296], [-0.337, 1.639, -12.095], [0.074, 9.727, -11.721], [2.451, 6.331, -10.656], [-2.65, 6.527, -10.721], [-2.437, 10.42, -10.44], [0.22, 3.931, -10.194], [-6.014, 6.296, -10.177], [-2.14, 2.105, -10.062], [-2.148, 4.412, -8.988], [2.206, 4.362, -8.876], [-2.15, 8.346, -8.926], [-6.237, 4.116, -8.816], [2.136, 8.237, -8.846], [-0.017, 8.307, -7.46], [-4.151, 4.132, -7.368], [-4.106, 8.331, -7.303], [0.032, 0.009, -7.357], [-0.033, 4.229, -7.398], [-4.163, 2.033, -5.924], [-4.178, 6.226, -5.886], [-4.172, 10.443, -5.877], [-0.001, 2.126, -5.926], [-0.008, 6.278, -5.903], [2.087, 6.262, -4.428], [-2.087, 2.087, -4.428], [-2.087, 6.262, -4.428], [-2.087, 10.436, -4.428], [-6.262, 6.262, -4.428], [2.087, 8.349, -2.952], [-2.087, 4.174, -2.952], [-2.087, 8.349, -2.952], [-6.262, 4.174, -2.952], [2.087, 4.174, -2.952], [-4.174, 8.349, -1.476], [0.0, 0.0, -1.476], [0.0, 4.174, -1.476], [0.0, 8.349, -1.476], [-4.174, 4.174, -1.476], [-4.174, 10.436, 0.0], [0.0, 2.087, 0.0], [0.0, 6.262, 0.0], [-4.174, 2.087, 0.0], [-4.174, 6.262, 0.0], [-2.087, 6.262, 1.476], [-2.087, 10.436, 1.476], [-6.262, 6.262, 1.476], [2.087, 6.262, 1.476], [-2.087, 2.087, 1.476], [-2.087, 8.349, 2.952], [-6.262, 4.174, 2.952], [2.087, 4.174, 2.952], [2.087, 8.349, 2.952], [-2.087, 4.174, 2.952], [0.0, 4.174, 4.428], [0.0, 8.349, 4.428], [-4.174, 4.174, 4.428], [-4.174, 8.349, 4.428], [0.0, 0.0, 4.428], [-0.074, 6.26, 5.89], [-4.207, 2.086, 5.892], [-4.128, 6.273, 5.911], [-4.166, 10.436, 5.924], [0.018, 2.089, 5.909], [-6.213, 6.267, 7.362], [2.022, 6.235, 7.3], [-2.106, 2.149, 7.33], [-2.09, 6.328, 7.485], [-2.082, 10.409, 7.437], [2.017, 4.191, 8.816], [1.986, 8.357, 8.725], [-6.087, 4.194, 8.875], [-2.156, 4.178, 8.904], [-2.045, 8.384, 9.039], [-4.172, 12.473, 9.966], [-4.291, 8.48, 10.369], [-0.039, 3.975, 10.366], [0.146, 8.674, 10.535], [-4.092, 3.997, 10.637], [-1.736, 2.032, 11.426], [0.289, 6.243, 11.837], [-4.292, 10.66, 12.036], [-5.282, 6.8, 12.169], [0.776, 2.44, 12.485], [-6.423, 4.027, 12.594], [-0.426, 0.48, 12.523], [-4.185, 2.174, 12.638], [-2.202, 9.921, 12.61], [1.927, 4.908, 12.794], [-1.095, 4.715, 12.951], [-3.924, 5.184, 13.042], [1.727, 7.798, 12.971], [-1.047, 7.768, 13.0], [-3.742, 8.216, 13.313], [-5.692, 6.82, 14.714], [-0.322, 0.353, 14.833], [-2.828, 3.534, 14.955], [-1.893, 9.695, 14.886], [-2.41, 6.429, 14.954], [-0.044, 3.261, 15.018], [0.404, 6.17, 14.932], [-5.079, 10.01, 14.982], [0.866, 9.178, 15.075], [-5.705, 4.102, 15.14], [-3.345, 11.152, 16.776], [-1.567, 1.951, 16.949], [-4.14, 5.399, 16.869], [1.739, 4.455, 16.76], [-0.819, 7.842, 16.887], [-4.534, 2.429, 16.963], [-7.065, 5.742, 16.93], [-1.233, 4.914, 16.898], [-3.71, 8.229, 16.62], [2.113, 7.462, 16.832], [-2.177, 9.548, 18.736], [-0.33, 0.194, 18.789], [-2.883, 3.705, 18.764], [-5.35, 7.133, 18.746], [0.552, 6.093, 18.7], [-5.84, 4.041, 18.787], [0.065, 3.297, 18.763], [-2.521, 6.652, 18.733], [-4.962, 9.91, 18.762], [0.861, 9.081, 18.757], [-3.2, 11.164, 20.842], [-1.645, 2.007, 20.543], [-4.139, 5.349, 20.57], [1.642, 4.496, 20.763], [-0.811, 7.797, 20.451], [-4.537, 2.373, 20.683], [-7.066, 5.765, 20.593], [-1.176, 4.954, 20.66], [-3.724, 8.319, 20.74], [2.086, 7.43, 20.634]]}}], "notes_on_the_results": {"notes": ["in cell 1 the two interfaces together are rich in the semiconductor's anions, as the search could choose among a face's endings and add atoms; a real contact with fewer to draw on could have another barrier", "at electron barriers under 0.09 eV the Fermi level is inside r²SCAN's own conduction band, whose electrons may hold the barrier up", "in 1 of its 2 cells the two crystals have mixed, so the interface isn't abrupt: the barrier there is that of the mixed layer found, and not of the contact's own crystal and face, and the interface energy includes the heat of that reaction, as far as this thin cell and short search let it go", "the search could add or remove atoms at the chemical potentials given, as if from a reservoir, and the interface energy includes what that gained; had the two crystals been their only source, with pure elements left over, the same cells would give 0.69 J/m², or less if those elements reacted in turn"]}, "run_times": ["structure search with the learned potential PET-MAD, 6 runs (123 to 170 atoms): 496 to 1,073 s each on 16 vCPUs (AMD EPYC, Intel Xeon).", "r²SCAN relaxation in our DFT code, 2 runs (124 to 154 atoms): 138 to 233 s each on 16 vCPUs (AMD EPYC, Intel Xeon).", "r²SCAN single point in our DFT code (124 atoms): 884 s on 16 vCPUs (Intel Xeon).", "r²SCAN single point in our DFT code (154 atoms): 155 s on 60 vCPUs (AMD EPYC)."]}